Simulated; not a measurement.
{"guest": "F", "face": "θ-CuAl₂(001)", "about": "F on the face and between the atoms under it. That bears on whether it gathers at the face of a growing film of CuAl2, or is buried in it. The face was cut from the crystal with a = 6.04, c = 4.87 Å, with Al outermost.", "coverage": "4 F atoms in the cell, or 5.5 on each nm². One goes under the face while the others stay on their sites.", "method": "Plane-wave PAW DFT in VASP 6.6.1, with its usual datasets at 450 eV. rev-vdW-DF2 made the structures, from the proposals of the learned potential PET-MAD. RPBE, BEEF-vdW and r²SCAN+rVV10 are single points on those, with all lengths scaled to each one's own lattice. The face is an ideal one, in a small cell with no other defect, and energies are electronic unless they say otherwise. The slab is Al48Cu20, 11.9 Å thick with its lowest 24 atoms held, in a cell of 0.73 nm² by 25.7 Å. Its k-mesh is 3×3 for structures and 4×4 shifted for energies, which are extrapolated from a Gaussian smearing of 0.2 eV, and have a dipole correction. The slab's runs have no spin, and each state was tested for a magnet from one start in rev-vdW-DF2. Against rev-vdW-DF2's, lengths are +1.1% in RPBE, +0.4% in BEEF-vdW, -1.1% in r²SCAN+rVV10. A depth is measured from the surface that a ball of radius 4 Å traces as it rolls over the film's nuclei. An atom is on the face where that is negative, shallow down to 2.15 Å, and deep from there to 5 Å.", "search": "PET-MAD relaxed 64 layers on the lone atom's sites, and DFT 3 of them. The layer is the lowest whose atoms all stay apart and on the face. The atom that goes under is PET-MAD's most weakly bound, among those whose removal moves no other by over 0.9 Å, if there are any. PET-MAD relaxed 480 starts of that atom, on the face and under it, and found 33 minima that leave the other atoms on their sites. DFT relaxed the lowest few of each zone, and also started in up to three shallow holes where PET-MAD has no minimum. A zone's state is the lowest that ended there. Any structure in which whole planes of the film had slid was set aside, even if lower, since these values are for the unfaulted film. PET-MAD then tried 62 bands between near minima, and 48 pushes of the atom. A top is the highest saddle that DFT converged on the lowest route that was found between two states, and was followed down on both sides. A route may begin at any site on the face whose depth is less than −0.8 Å, since moves along the face are taken to be easier. A lower state or route may exist, and a hop this near the face needn't have the bulk's barrier. Last, as a test, each buried state with a film atom over 0.6 Å off its clean site was shaken at random, by about 0.08 Å an atom, and relaxed again. One such shake can miss an unstable state.", "known_errors": ["Our check against measurements, mostly quoted ones, had only lone atoms in pure metals, with no halogen and only two on a lattice site. It added the interstitials' zero-point energies. For the deepest H's energy against the enthalpy of solution in the bulk, in 14 cases (H), rev-vdW-DF2 was off by a mean 0.11 eV (24% of their mean size), and by 21% in the changes between them, which met our mark. The first figure is 42% in RPBE, 52% in BEEF-vdW and 23% in r²SCAN+rVV10. For the face's state against the deepest, beside the enthalpy of segregation, in 15 cases (C, S, Si and H), rev-vdW-DF2 was off by a mean 0.29 eV (23% of their mean size), and by 56% in the changes between them, which missed our mark. The first figure is 25% in RPBE, 25% in BEEF-vdW and 30% in r²SCAN+rVV10. Those on a lattice site were off by 0.70 eV (50%) and 0.75 eV (79%), against measurements that we had marked beforehand as weak.", "For the barriers against measured ones, most of which are of diffusion in the bulk and were set beside the inner hop's, in 15 cases (C, H, N and O), rev-vdW-DF2 was off by a mean 0.24 eV (18% of their mean size), and by 34% in the changes between them, which missed our mark. The first figure is 17% in RPBE, 19% in BEEF-vdW and 19% in r²SCAN+rVV10.", "In random samples, the differences between a case's states and tops moved by a mean 0.01 eV (1% of their mean size) and at most 0.10 eV, in 174 cases, with two more k-points each way in rev-vdW-DF2. Lone atoms' formation energies then moved by a mean 0.01 eV (1% of their mean size) and at most 0.14 eV, in 171 cases. The Bader charges' grid wasn't tested.", "Our DFT code, a second code with its own datasets, differed on the energies between states and tops by a mean 0.02 eV (1% of their mean size) and at most 0.14 eV, in 122 cases, and in r²SCAN+rVV10 by a mean 0.02 eV (1% of their mean size) and at most 0.15 eV, in 122 cases. It didn't repeat the formation energies.", "On lattice sites, a larger slab moved those differences in rev-vdW-DF2 by a mean 0.11 eV (13% of their mean size) and at most 0.53 eV, in 18 cases, and the formation energies by a mean 0.09 eV (5% of their mean size) and at most 0.59 eV, in 20 cases.", "Between the atoms, a larger slab moved those differences in rev-vdW-DF2 by a mean 0.08 eV (4% of their mean size) and at most 0.37 eV, in 9 cases, and the formation energies by a mean 0.05 eV (4% of their mean size) and at most 0.20 eV, in 9 cases.", "With three times the starts, on the same potential, 1 of 119 states and 1 of 15 tops were new or over 0.05 eV lower."], "states": {"on the face": {"mean_formation_energy_eV": {"from": "HF less ½ H2, in the gas", "rev-vdW-DF2": -1.79, "RPBE": -1.53, "BEEF-vdW": -1.8, "r²SCAN+rVV10": -1.95, "range": "0.42 eV, 24% of their mean size", "signs": "agree"}, "in_rev-vdW-DF2": {"depth_Å": -1.69, "height_over_the_clean_face's_outermost_atoms_Å": 2.1, "nearest_neighbours_Å": {"Al": [1.69]}, "nearest_other_guest_Å": 2.63, "bader_charge_e": -0.85, "largest_move_of_a_film_atom_Å": 0.64, "strain_energy_of_the_film_without_its_guests_on_the_structures_mesh_eV": 0.97, "wavenumbers_cm-1": "78 143 573", "it_and_its_neighbours_Å": "F 0.00 0.00 2.10; Al -0.59 0.00 0.52; F -0.26 4.27 2.10; F -2.41 0.00 1.05; F 2.15 -4.27 1.05"}}, "shallow": {"energy_over_that_on_the_face_eV": {"rev-vdW-DF2": 1.24, "RPBE": 1.53, "BEEF-vdW": 1.42, "r²SCAN+rVV10": 1.31, "range": "0.29 eV, 21% of their mean size", "signs": "agree"}, "in_rev-vdW-DF2": {"depth_Å": 1.52, "height_over_the_clean_face's_outermost_atoms_Å": -1.65, "nearest_neighbours_Å": {"Al": [1.82, 1.82]}, "nearest_other_guest_Å": 2.73, "bader_charge_e": -1.03, "largest_move_of_a_film_atom_Å": 0.65, "strain_energy_of_the_film_without_its_guests_on_the_structures_mesh_eV": 1.38, "wavenumbers_cm-1": "205 231 481", "it_and_its_neighbours_Å": "F 0.00 0.00 -1.65; Al -0.01 -1.70 -2.30; Al -0.01 1.70 -2.30; F -2.20 0.00 2.17; F 4.16 4.27 1.17; F 0.20 0.00 1.07"}}, "deep": {"energy_over_that_on_the_face_eV": {"rev-vdW-DF2": 1.4, "RPBE": 1.68, "BEEF-vdW": 1.61, "r²SCAN+rVV10": 1.54, "range": "0.28 eV, 18% of their mean size", "signs": "agree"}, "in_rev-vdW-DF2": {"depth_Å": 4.21, "height_over_the_clean_face's_outermost_atoms_Å": -4.4, "nearest_neighbours_Å": {"Al": [1.82, 1.82]}, "nearest_other_guest_Å": 6.94, "bader_charge_e": -1.05, "largest_move_of_a_film_atom_Å": 0.78, "strain_energy_of_the_film_without_its_guests_on_the_structures_mesh_eV": 1.4, "wavenumbers_cm-1": "126 166 496", "it_and_its_neighbours_Å": "F 0.00 0.00 -4.40; Al -0.03 1.80 -4.63; Al -0.03 -1.80 -4.63; F 1.94 0.00 2.26; F -0.19 -4.27 1.25; F -4.21 0.00 1.22"}}}, "barriers": {"rates": "By transition-state theory for one atom, at kT/h over the highest in free energy of the top and the two states, with no tunnelling or count of equivalent paths. Only that atom vibrates, harmonically and as in rev-vdW-DF2, with modes under 50 cm⁻¹ raised to that. At a top it has the two modes across its own motion.", "°C": [200, 300, 400], "from the face to the shallow state": {"route": "PET-MAD's route has 2 saddles, of which DFT tried the highest 1. DFT tried the tops of 2 routes.", "inward": {"barrier_eV": {"rev-vdW-DF2": 1.85, "RPBE": 1.95, "BEEF-vdW": 1.89, "r²SCAN+rVV10": 2.03, "range": "0.18 eV, 9% of their mean size"}, "rev-vdW-DF2_zero_point_change_to_the_top_eV": -0.02, "rev-vdW-DF2_prefactor_at_300_°C_per_s": "2.6e+12", "log10_rate_constant_per_s": {"rev-vdW-DF2": [-7.1, -3.7, -1.3], "RPBE": [-8.1, -4.5, -2.0], "BEEF-vdW": [-7.5, -4.0, -1.5], "r²SCAN+rVV10": [-9.0, -5.3, -2.6], "range": [1.9, 1.6, 1.3]}}, "outward": {"barrier_eV": {"rev-vdW-DF2": 0.61, "RPBE": 0.42, "BEEF-vdW": 0.47, "r²SCAN+rVV10": 0.72, "range": "0.30 eV, 54% of their mean size"}, "rev-vdW-DF2_zero_point_change_to_the_top_eV": -0.03, "rev-vdW-DF2_prefactor_at_300_°C_per_s": "7.8e+12", "log10_rate_constant_per_s": {"rev-vdW-DF2": [6.6, 7.8, 8.6], "RPBE": [8.7, 9.5, 10.0], "BEEF-vdW": [8.2, 9.0, 9.6], "r²SCAN+rVV10": [5.5, 6.8, 7.8], "range": [3.2, 2.7, 2.2]}}, "top_in_rev-vdW-DF2": {"depth_Å": 0.62, "height_over_the_clean_face's_outermost_atoms_Å": -0.86, "nearest_neighbours_Å": {"Al": [2.0, 2.1, 2.11, 2.36]}, "nearest_other_guest_Å": 2.86, "bader_charge_e": -1.08, "largest_move_of_a_film_atom_Å": 0.77, "strain_energy_of_the_film_without_its_guests_on_the_structures_mesh_eV": 1.2, "wavenumbers_cm-1": "225 232", "it_and_its_neighbours_Å": "F 0.00 0.00 -0.86; Al 1.72 0.00 0.15; Al -0.04 -1.54 -2.29; Al -0.04 1.54 -2.30; Al -2.02 0.00 0.35; F -1.56 0.00 1.97; F 4.16 4.27 1.12; F 1.19 0.01 1.74"}, "minima_on_its_two_sides_in_rev-vdW-DF2": {"outer": {"is": "with a further guest on another site", "depth_Å": -0.93, "eV_against_the_top_on_the_structures_mesh": -1.57}, "inner": {"is": "shallow", "depth_Å": 1.52, "eV_against_the_top_on_the_structures_mesh": -0.56}}}, "from the shallow state to the deep state": {"route": "PET-MAD's route has 6 saddles, of which DFT tried the highest 1. DFT tried the tops of 2 routes.", "inward": {"no_single_barrier_or_rate": "In rev-vdW-DF2 on the structures' mesh, the route passes a minimum 1.21 eV under this state, at a depth of -1.7 Å, from which it has to climb 2.60 eV. That minimum would hold the atom, and the top's height wouldn't give the time that this way takes.", "top_over_this_state_eV": {"rev-vdW-DF2": 1.41, "RPBE": 1.48, "BEEF-vdW": 1.45, "r²SCAN+rVV10": 1.78, "range": "0.37 eV, 24% of their mean size"}}, "outward": {"no_single_barrier_or_rate": "In rev-vdW-DF2 on the structures' mesh, the route passes a minimum 1.43 eV under this state, at a depth of -1.7 Å, from which it has to climb 1.92 eV. That minimum would hold the atom, and the top's height wouldn't give the time that this way takes.", "top_over_this_state_eV": {"rev-vdW-DF2": 1.25, "RPBE": 1.33, "BEEF-vdW": 1.25, "r²SCAN+rVV10": 1.55, "range": "0.30 eV, 22% of their mean size"}}, "top_in_rev-vdW-DF2": {"depth_Å": 0.2, "height_over_the_clean_face's_outermost_atoms_Å": -0.33, "nearest_neighbours_Å": {"Al": [1.9, 1.9, 2.25]}, "nearest_other_guest_Å": 2.69, "bader_charge_e": -1.08, "largest_move_of_a_film_atom_Å": 0.75, "strain_energy_of_the_film_without_its_guests_on_the_structures_mesh_eV": 1.28, "wavenumbers_cm-1": "236 324", "it_and_its_neighbours_Å": "F 0.00 0.00 -0.33; Al -0.55 -1.68 0.37; Al -0.55 1.68 0.37; Al 1.22 0.01 -2.22; F 1.61 0.01 1.82; F -0.81 -4.27 1.21; F 4.19 0.01 1.19"}, "minima_on_its_two_sides_in_rev-vdW-DF2": {"outer": {"is": "on the face", "depth_Å": -1.47, "eV_against_the_top_on_the_structures_mesh": -2.19}, "inner": {"is": "shallow", "depth_Å": 1.65, "eV_against_the_top_on_the_structures_mesh": -1.09}}}}, "run_times": ["rev-vdW-DF2 single points on a crystal at several volumes in VASP (6 atoms): 532 s on 16 vCPUs (AMD EPYC).", "RPBE single points on a crystal at several volumes in VASP (6 atoms): 125 s on 16 vCPUs (AMD EPYC).", "BEEF-vdW single points on a crystal at several volumes in VASP (6 atoms): 625 s on 16 vCPUs (AMD EPYC).", "r²SCAN+rVV10 single points on a crystal at several volumes in VASP (6 atoms): 693 s on 16 vCPUs (AMD EPYC).", "a search with the learned potential PET-MAD, 9 runs (68 to 72 atoms): 17 to 4,569 s each on 16 vCPUs (AMD EPYC, Intel Xeon).", "rev-vdW-DF2 relaxation of a slab in VASP, with the learned potential PET-MAD choosing the steps, 19 runs (68 to 72 atoms): 440 to 4,618 s each on 16 vCPUs (AMD EPYC, Intel Xeon).", "rev-vdW-DF2 single point on a slab in VASP, with Bader's charges by critic2, 9 runs (68 to 72 atoms): 400 to 882 s each on 16 vCPUs (AMD EPYC, Intel Xeon).", "RPBE, BEEF-vdW and r²SCAN+rVV10 single points on a slab in VASP, 6 runs (68 to 72 atoms): 2,288 to 3,553 s each on 16 vCPUs (AMD EPYC, Intel Xeon).", "rev-vdW-DF2 test for spin in VASP (68 atoms): 2,000 s on 16 vCPUs (AMD EPYC).", "rev-vdW-DF2 test for spin, force constants of a guest, and single point without it in VASP, 5 runs (72 atoms): 1,920 to 2,834 s each on 16 vCPUs (AMD EPYC, Intel Xeon).", "rev-vdW-DF2 search for a saddle in VASP, with the learned potential PET-MAD choosing the steps, 4 runs (72 atoms): 1,288 to 1,586 s each on 16 vCPUs (AMD EPYC, Intel Xeon).", "rev-vdW-DF2 relaxations from a saddle's two sides in VASP, with the learned potential PET-MAD choosing the steps, 3 runs (72 atoms): 2,566 to 3,420 s each on 16 vCPUs (AMD EPYC, Intel Xeon).", "rev-vdW-DF2 band between two minima in VASP, with the learned potential PET-MAD choosing the steps (72 atoms): 7,819 s on 32 vCPUs (AMD EPYC).", "rev-vdW-DF2 relaxation of a molecule, and its single points in four functionals, in VASP, 2 runs (2 atoms): 132 to 278 s each on 16 vCPUs (AMD EPYC, Intel Xeon)."]}